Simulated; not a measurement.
{"formula": "AgI", "space_group": "P6_3mc", "property": "the band gap in LAK, TASK, mTASK or HLE17, semilocal stand-ins for a hybrid", "method": {"name": "a meta-GGA made for gaps, starting from the crystal as relaxed in r²SCAN+rVV10", "program": "VASP 6.6.1", "settings": {"functional": "mTASK"}, "run_in": "mTASK", "in_general": "Each meta-GGA is self-consistent on the ground state's structure and magnetic order, without spin–orbit coupling. In our tests against measured gaps, mean errors for s–p semiconductors and wide-gap insulators were: TASK +0.1 and −0.5 eV, mTASK +0.4 and +0.5, LAK −0.2 and −2.4, HLE17 −0.3 and −1.7, and r²SCAN −0.6 and −2.5. All were low for oxides with empty d shells, and TASK averaged −0.7 in oxides and fluorides. VASP gives the levels, and our own scripts find the band edges. Any check in GPAW calls Libxc through a wrapper of our own for LAK and HLE17, and makes some of its PAW files afresh."}, "values": {"band_gap_in_mTASK_in_eV": 3.19, "excess_of_the_least_direct_gap_over_the_band_gap_in_mTASK_in_eV": 0}, "structure": {"cell": {"a": 4.605, "c": 7.538}, "sites": [["Ag", "2b", "1/3", "2/3", 0], ["I", "2b", "1/3", "2/3", 0.3742]], "relaxed_in": "r²SCAN+rVV10", "starting_structure": "a measured one from the Crystallography Open Database"}, "notes_on_the_results": {"notes": ["Band gap in mTASK, by VASP, on the structure that r²SCAN+rVV10 gave: 3.19 eV, direct, at Γ.", "Band gap in r²SCAN+rVV10 itself, by our DFT code in the ground state: 1.79 eV, direct, at Γ."]}, "run_times": {"this_calculation": ["VASP, mTASK ground state and band-edge search (4 atoms, 75 k-points): 52 s on 16 vCPUs (AMD EPYC)."]}}